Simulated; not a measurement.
{"formula": "Mg3CdTe4", "space_group": "P-43m", "property": "a dopant's or impurity's charge states, levels and formation energy", "of": {"defect": "Ni on Mg's site"}, "series": ["Guests on Mg's site in Mg3CdTe4 (P-43m)", "Ni on Mg's site in different crystals"], "results": {"r²SCAN+rVV10": {"method": {"name": "r²SCAN+rVV10 supercell at one k-point, searched from several starting structures in PBEsol, corrected for its size, and set against HSE06's band edges, with the energies of the states that are stable or nearly so from a larger supercell of 96 atoms", "program": "VASP 6.6.1 for the supercells and the alignment of the band edges, and our DFT code for the host's permittivities, gap in HSE06 and competing phases, with our own scripts for the search, the relaxations and the size correction", "known_error": "As it's run here, against 45 measured levels of 3d metals on a site (19 in Si or Ge), this method was 0.21 eV off on average, or 17% of the gap (101% at worst), and mostly too high, where guessing mid-gap is 24% off. Any that it didn't find in the gap (8) count as at its edge. That missed our pass mark, since it often mistook the change from one guest to another. As it's run here, 30 levels of 3d metals were 0.19 eV from measured ones on average, or 22% of their mean depth, and mostly too high. Any that it didn't find in the gap (1) count as at its edge. The tests of the method as it's run here weren't blind: the calculation, and our rules for which values count, were refined after results on those cases had been seen, though nothing was fitted to them. With earlier builds and no larger supercell, a blind test passed our mark on 28 levels of Ti to Cu, nearly all in tetrahedral semiconductors, whose depths were 0.18 eV from measured ones on average (21% of the mean depth), though both in gaps of over 3.5 eV were 0.8 eV too high. Formation energies were checked only for 8 interstitial 3d metals in Si, and were 0.43 eV (16%) from measured ones on average, and mostly too low.", "formation_energies": "They are VASP's, all lowered by 0.03 eV, which is our DFT code's difference from it on single points at a charge of 0, each with its own elements. That is because VASP's PAW files here are lighter."}, "values": {"host_band_gap_in_HSE06_eV": 2.75, "stable_charges": [1, 0, -1], "transition_levels": [{"charges": "+1/0", "above_valence_band_eV": 0.39, "below_conduction_band_eV": 2.36}, {"charges": "0/-1", "above_valence_band_eV": 1.84, "below_conduction_band_eV": 0.91}], "formation_energy_with_fermi_level_at_valence_band_top_eV": {"+2": 0.95, "+1": 0.55, "0": 0.94, "-1": 2.78, "-2": 5.93}, "formation_energy_with_fermi_level_in_mid_gap_eV": 0.94, "growth_for_these_energies": {"favours_the_defect": "most", "chemical_potentials_from_elements_at_0_K_eV": {"Ni": -0.01, "Mg": -1.65}, "in_equilibrium_with": ["solid NiTe (structure by analogy)", "solid MgTe from the Materials Project"]}, "unpaired_electrons": {"+1": 3, "0": 2, "-1": 1}, "capture_of_a_carrier": {"charge_before": -1, "captures": "hole", "zero_phonon_line_eV": 1.84, "relaxation_energy_eV": 0.2, "mean_phonon_energy_meV": 22, "huang_rhys_factor": 9.1, "classical_barrier_to_nonradiative_capture_eV": 3.36, "emission_peak_if_radiative_eV": 1.64, "emission_width_at_300_K_eV": 0.25}}, "bader_charges": {"method": "Bader's partition of r²SCAN+rVV10's density in our DFT code, on VASP's structures and spins, in units of e. They are usually much smaller than formal charges.", "by_the_cell's_charge": {"+1": {"guest": 0.45, "atom_that_it_replaces": 1.6, "nearest_neighbours": [{"element": "Te", "count": 4, "mean_charge": -0.94, "in_the_perfect_crystal": -1.36}]}, "0": {"guest": 0.5, "atom_that_it_replaces": 1.6, "nearest_neighbours": [{"element": "Te", "count": 4, "mean_charge": -1.07, "in_the_perfect_crystal": -1.36}]}, "−1": {"guest": 0.27, "atom_that_it_replaces": 1.6, "nearest_neighbours": [{"element": "Te", "count": 4, "mean_charge": -1.14, "in_the_perfect_crystal": -1.36}]}}}, "second_code": {"method": "Our DFT code repeated the stable states in r²SCAN+rVV10 as single points on VASP's structures and spins, with its own PAW files and its own energies of the elements. It then searched each for a lower electronic state, with the spin free and the atoms held. The structures, the band edges, any change in a larger supercell and any hydrogen-like estimate are taken from the first calculation, so those aren't checked.", "levels_above_valence_band": {"(+1/0)": {"VASP_eV": 0.39, "dft_eV": 0.37, "difference_as_percent_of_the_gap": -0.7}, "(0/−1)": {"VASP_eV": 1.84, "dft_eV": 1.87, "difference_as_percent_of_the_gap": 0.8}}, "formation_energy_from_the_elements_in_mid_gap": {"VASP_eV": 2.61, "dft_eV": 2.58, "difference_as_percent": -1.1}, "search_by_charge": {"+1": "It found no state more than 0.05 eV lower.", "0": "It found no state more than 0.05 eV lower.", "−1": "It found no state more than 0.05 eV lower."}}}, "HSE06": {"method": {"name": "HSE06 supercell at one k-point, with the atoms relaxed from where r²SCAN+rVV10 left them after a search in PBEsol, and corrected for its size, with r²SCAN+rVV10's changes of energy in a larger supercell of 96 atoms", "program": "Our DFT code, after the semilocal runs in VASP 6.6.1, with our own scripts for the search, the relaxations and the size correction", "known_error": "As it's run here, against 45 measured levels of 3d metals on a site (19 in Si or Ge), this method was 0.18 eV off on average, or 16% of the gap (101% at worst), where guessing mid-gap is 24% off. Any that it didn't find in the gap (7) count as at its edge. That missed our pass mark, since it often mistook the change from one guest to another. As it's run here, 30 levels of 3d metals were 0.18 eV from measured ones on average, or 21% of their mean depth. Any that it didn't find in the gap (5) count as at its edge. The tests of the method as it's run here weren't blind: the calculation, and our rules for which values count, were refined after results on those cases had been seen, though nothing was fitted to them."}, "values": {"host_band_gap_eV": 2.75, "stable_charges": [0, -1], "transition_levels": [{"charges": "0/-1", "above_valence_band_eV": 1.68, "below_conduction_band_eV": 1.07}], "capture_of_a_carrier": {"charge_before": -1, "captures": "hole", "zero_phonon_line_eV": 1.68, "relaxation_energy_eV": 0.2, "mean_phonon_energy_meV": 24, "huang_rhys_factor": 8.6, "classical_barrier_to_nonradiative_capture_eV": 2.68, "emission_peak_if_radiative_eV": 1.48, "emission_width_at_300_K_eV": 0.25}}}, "DD-RSH-CAM": {"method": {"name": "DD-RSH-CAM supercell at one k-point, with the atoms relaxed from where r²SCAN+rVV10 left them after a search in PBEsol, and also from where the other hybrid did, and corrected for its size, with r²SCAN+rVV10's changes of energy in a larger supercell of 96 atoms", "program": "Our DFT code, after the semilocal runs in VASP 6.6.1, with our own scripts for the search, the relaxations and the size correction", "known_error": "As it's run here, against 42 measured levels of 3d metals on a site (19 in Si or Ge), this method was 0.23 eV off on average, or 19% of the gap (89% at worst), where guessing mid-gap is 24% off. Any that it didn't find in the gap (7) count as at its edge. That missed our pass mark, since it often mistook the change from one guest to another. It gave no value for 3 more. As it's run here, 27 levels of 3d metals were 0.44 eV from measured ones on average, or 51% of their mean depth. We count that as a miss. Any that it didn't find in the gap (7) count as at its edge. It gave no value for 3 more, which may be the harder ones. The tests of the method as it's run here weren't blind: the calculation, and our rules for which values count, were refined after results on those cases had been seen, though nothing was fitted to them."}, "values": {"host_band_gap_eV": 3.35, "stable_charges": [0, -1], "transition_levels": [{"charges": "0/-1", "above_valence_band_eV": 3.19, "below_conduction_band_eV": 0.17}], "capture_of_a_carrier": {"charge_before": -1, "captures": "hole", "zero_phonon_line_eV": 3.19, "relaxation_energy_eV": 0.21, "mean_phonon_energy_meV": 24, "huang_rhys_factor": 8.6, "classical_barrier_to_nonradiative_capture_eV": 10.69, "emission_peak_if_radiative_eV": 2.98, "emission_width_at_300_K_eV": 0.25}}}}, "agreement": "The functionals r²SCAN+rVV10, HSE06 and DD-RSH-CAM agree that this defect can turn negative (an acceptor level), but not on whether it can also turn positive (a donor level): in r²SCAN+rVV10 it is stable at a charge of +1, 0 and −1; in HSE06 and DD-RSH-CAM at 0 and −1. A level counts here however deep it is, and needn't dope the crystal. The one level that can be compared is (0/−1): r²SCAN+rVV10, HSE06 and DD-RSH-CAM put it 67%, 61% and 95% of the way up their gaps, and differ by 34% of the gap. These results aren't independent: the hybrids start from r²SCAN+rVV10's structures and spins, or from each other's, and try no other charge, and r²SCAN+rVV10 takes HSE06's band edges.", "formation_energy_from_the_elements_in_mid_gap": {"about": "The guest comes from its element at 0 K, and any atom that it replaces returns to its own, so no compound limits their chemical potentials. The Fermi level is in the middle of HSE06's gap, and each method has its own lowest charge there. The elements have r²SCAN's structures and magnetic orders in each method, but for weak moments and moves worth under 0.05 eV, and any change that r²SCAN found in a larger supercell is added in each. Unless it's noted otherwise, the r²SCAN and rev-vdW-DF2 values are VASP's, shifted by our DFT code's difference from it on single points in r²SCAN. The HSE06 value comes from the same code and supercells as its levels, with no dispersion forces. The rev-vdW-DF2 value comes from single points in VASP on r²SCAN's structures and spins, at each charge within 0.5 eV of the lowest in r²SCAN. HSE06's and rev-vdW-DF2's formation energies haven't been checked against measurements. HSE06's value rests on elemental Ni, and a hybrid is poorly suited to a magnetic metal.", "r²SCAN+rVV10": {"program": "VASP, shifted towards our DFT code", "charge": 0, "energy_eV": 2.58}, "HSE06": {"program": "our DFT code", "charge": 0, "energy_eV": 1.73, "by_charge_with_fermi_level_at_valence_band_top_eV": {"0": 1.73, "−1": 3.41}}, "rev-vdW-DF2": {"program": "VASP, shifted towards our DFT code", "charge": 0, "energy_eV": 2.71}, "agreement": {"on_the_sign": "they agree", "spread_eV": 0.98, "spread_as_percent_of_the_mean_size": 42}}, "explaining_quantities": {"about": "These are for the first supercell, and the charges that came out stable, except those whose energy is only an estimate. Each functional relaxes from the last one's structure, and stops once it's predicted to gain under 8 meV more (16 in r²SCAN, after its first step), so distances may be a few hundredths of an Å off its own minimum, or still the last one's. One k-point can split bonds that should be equal, by as much as 6% for a soft centre in a narrow gap, and so a splitting of that size doesn't show a real distortion. A guest's move off its site may be false too. Orbitals are Kohn–Sham ones at the supercell's one k-point, which misses the band edges, and count from that functional's own valence-band top with no correction for the cell's charge, so they aren't transition levels. The nearest atoms needn't all be bonded.", "host_band_edges_on_r²SCAN+rVV10's_structure_with_the_mean_potentials_aligned": {"r²SCAN+rVV10": {"valence_band_top_eV": 0.0, "conduction_band_bottom_eV": 2.4}, "HSE06": {"valence_band_top_eV": -0.29, "conduction_band_bottom_eV": 2.46}}, "host_static_permittivity_in_r²SCAN_principal_values": [7.9, 7.9, 7.9], "r²SCAN+rVV10": {"moments_and_shares": "within VASP's atomic spheres", "nearest_atoms_of_the_replaced_atom_Å": {"Te": [2.79, 2.78, 2.79, 2.79]}, "by_charge": {"+1": {"nearest_atoms_Å": {"Te": [2.55, 2.55, 2.56, 2.56]}, "guest_off_its_site_Å": 0.02, "largest_move_of_a_host_atom_Å": 0.24, "the_cell's_moment_μB": 3, "moment_on_the_guest_μB": 1.38, "highest_filled_orbital": {"eV": -0.26, "percent_on_the_guest": 6}, "lowest_empty_orbital": {"eV": 0.39, "percent_on_the_guest": 65}}, "0": {"nearest_atoms_Å": {"Te": [2.58, 2.59, 2.62, 2.62]}, "guest_off_its_site_Å": 0.15, "largest_move_of_a_host_atom_Å": 0.26, "the_cell's_moment_μB": 2, "moment_on_the_guest_μB": 1.37, "highest_filled_orbital": {"eV": 0.07, "percent_on_the_guest": 44}, "lowest_empty_orbital": {"eV": 1.14, "percent_on_the_guest": 82}}, "-1": {"nearest_atoms_Å": {"Te": [2.58, 2.58, 2.59, 2.59]}, "guest_off_its_site_Å": 0.03, "largest_move_of_a_host_atom_Å": 0.22, "the_cell's_moment_μB": 1, "moment_on_the_guest_μB": 0.88, "highest_filled_orbital": {"eV": 1.59, "percent_on_the_guest": 87}, "lowest_empty_orbital": {"eV": 2.41, "percent_on_the_guest": 90}}}}, "HSE06": {"moments_and_shares": "Hirshfeld's and Voronoi's, in our DFT code", "nearest_atoms_of_the_replaced_atom_Å": {"Te": [2.79, 2.78, 2.79, 2.79]}, "by_charge": {"0": {"nearest_atoms_Å": {"Te": [2.63, 2.63, 2.65, 2.65]}, "guest_off_its_site_Å": 0.14, "largest_move_of_a_host_atom_Å": 0.22, "the_cell's_moment_μB": 2, "moment_on_the_guest_μB": 1.61, "highest_filled_orbital": {"eV": -0.21, "percent_on_the_guest": 7}, "lowest_empty_orbital": {"eV": 2.07, "percent_on_the_guest": 73}}, "-1": {"nearest_atoms_Å": {"Te": [2.62, 2.63, 2.63, 2.63]}, "guest_off_its_site_Å": 0.02, "largest_move_of_a_host_atom_Å": 0.17, "the_cell's_moment_μB": 1, "moment_on_the_guest_μB": 0.95, "highest_filled_orbital": {"eV": 0.9, "percent_on_the_guest": 57}, "lowest_empty_orbital": {"eV": 3.67, "percent_on_the_guest": 1}}}}, "DD-RSH-CAM": {"moments_and_shares": "Hirshfeld's and Voronoi's, in our DFT code", "nearest_atoms_of_the_replaced_atom_Å": {"Te": [2.78, 2.78, 2.78, 2.78]}, "by_charge": {"0": {"nearest_atoms_Å": {"Te": [2.7, 2.7, 2.72, 2.73]}, "guest_off_its_site_Å": 0.1, "largest_move_of_a_host_atom_Å": 0.12, "the_cell's_moment_μB": 2, "moment_on_the_guest_μB": 1.91, "highest_filled_orbital": {"eV": -0.26, "percent_on_the_guest": 1}, "lowest_empty_orbital": {"eV": 4.22, "percent_on_the_guest": 6}}, "-1": {"nearest_atoms_Å": {"Te": [2.66, 2.67, 2.67, 2.67]}, "guest_off_its_site_Å": 0.02, "largest_move_of_a_host_atom_Å": 0.13, "the_cell's_moment_μB": 1, "moment_on_the_guest_μB": 1.0, "highest_filled_orbital": {"eV": 0.49, "percent_on_the_guest": 35}, "lowest_empty_orbital": {"eV": 4.31, "percent_on_the_guest": 1}}}}}, "structure": {"host": {"relaxed_in": "r²SCAN+rVV10", "relaxed_by": "our DFT code", "cell": {"a": 6.458}, "sites": [["Mg", "3c", 0, 0.5, 0.5], ["Cd", "1a", 0, 0, 0], ["Te", "4e", 0.2529, 0.2529, 0.2529]], "starting_structure": "an ordered model of a disordered alloy, made by putting other elements into a structure from the Materials Project or the Crystallography Open Database and relaxing it with the learned potential PET-OMat"}, "defect_in_r²SCAN+rVV10": {"supercell_vectors_Å": [[6.458, -6.458, 6.458], [6.458, -6.458, -6.458], [6.458, 12.917, 0.0]], "the_16_nearest_atoms_from_the_guest_by_charge_Å": {"+1": [["Te", 1.5, 1.46, 1.46], ["Te", -1.49, -1.47, 1.46], ["Te", 1.5, -1.47, -1.47], ["Te", -1.5, 1.47, -1.47], ["Cd", -0.03, 3.21, 3.19], ["Mg", -3.2, -0.03, -3.19], ["Mg", -3.21, 0.04, 3.19], ["Mg", 3.21, 0.03, -3.19], ["Mg", 3.21, -0.04, 3.19], ["Cd", 0.03, -3.22, 3.18], ["Cd", 0.05, 3.2, -3.21], ["Mg", -3.21, -3.2, -0.04], ["Cd", -0.04, -3.2, -3.21], ["Mg", 3.22, 3.19, -0.05], ["Mg", -3.2, 3.22, 0.02], ["Mg", 3.21, -3.22, 0.02]], "0": [["Te", 1.61, -1.55, -1.29], ["Te", -1.61, 1.57, -1.28], ["Te", -1.51, -1.42, 1.6], ["Te", 1.49, 1.45, 1.59], ["Cd", 0.0, -3.17, -2.99], ["Cd", -0.01, 3.18, -2.99], ["Mg", -3.22, 0.02, -3.0], ["Mg", 3.22, 0.01, -3.0], ["Mg", -3.2, -3.16, 0.16], ["Mg", 3.18, 3.19, 0.15], ["Cd", -0.02, -3.15, 3.29], ["Cd", 0.01, 3.17, 3.29], ["Mg", 3.18, -0.01, 3.31], ["Mg", -3.19, 0.04, 3.32], ["Mg", 3.26, -3.26, 0.19], ["Mg", -3.27, 3.28, 0.19]], "-1": [["Te", 1.55, -1.5, -1.41], ["Te", -1.56, 1.51, -1.39], ["Te", 1.53, 1.5, 1.46], ["Te", -1.55, -1.47, 1.46], ["Cd", -0.07, 3.16, -3.1], ["Cd", 0.05, -3.16, -3.11], ["Cd", -0.05, -3.14, 3.14], ["Mg", 3.17, -0.03, -3.12], ["Mg", -3.18, 0.05, -3.11], ["Cd", 0.04, 3.16, 3.15], ["Mg", 3.15, 0.02, 3.17], ["Mg", -3.17, 0.0, 3.17], ["Mg", -3.2, -3.19, 0.05], ["Mg", 3.19, 3.21, 0.05], ["Mg", 3.21, -3.21, 0.0], ["Mg", -3.23, 3.24, 0.0]]}}}, "notes": {"on all the methods": ["Charges from +4 to −2 were calculated, in a supercell of 48 atoms whose images lie 11.2 Å apart. There, at one mean-value k-point, away from Γ, VASP relaxed 62 defect structures with PBEsol, and then, with r²SCAN+rVV10, the best at each charge that the defect held. A relaxation stops, often at its first step in the second functional, once it is predicted to gain under 4 meV more in the first or 8 meV in the second (16 after its first step), and that gain is counted. One that runs out of steps may have up to 50 meV left. The size correction (after Kumagai and Oba) uses a static permittivity of 7.9. Of the structures in PBEsol, 28 began from random distortions, at charges of +2, +1, 0, −1 and −2. Where PBEsol left other forms near the best there, the lowest few were relaxed in r²SCAN+rVV10 too. That stage found no clearly lower state that is counted.", "An electron that might trap itself beside it wasn't sought.", "Only the nearest neighbours are listed, so longer bonds may be left out.", "Every value leaves out spin–orbit coupling, which in r²SCAN+rVV10 narrows the host's gap by 0.26 eV (11%).", "The host was relaxed with its symmetry kept. On a coarser k-mesh that both codes took, VASP's gap with the supercell's PAW files differs from our DFT code's in HSE06 by −0.081 eV (−3.0%), and in DD-RSH-CAM by −0.085 eV (−2.5%). The conduction-band bottom is set by our DFT code's gap, so depths below it from VASP's cells would change by as much against VASP's own.", "DD-RSH-CAM's share of exact exchange comes from the electronic permittivity in r²SCAN, and wasn't made self-consistent. Fitted to the screening in the random-phase approximation on r²SCAN's bands, its inverse range is 1.11 Å⁻¹.", "The search can still miss a lower structure. In 91 settled defects of a random sample, twelve further random starting structures at each charge that they held lowered the least energy at some Fermi level by over 0.1 eV in 11, in r²SCAN's first supercell. The median of those falls was 0.4 eV (17% of the gap), and the largest 1.9 eV. Counting unstable charges too, 27 of 424 states fell by over 0.1 eV. This record's values include no such further random structures.", "To scale any error here, 0.1 eV is 3.6% of this crystal's gap in HSE06. The tests and other runs of ours that the methods' notes cite mostly used earlier builds of the programs."], "on r²SCAN+rVV10": ["Aligned by the mean electrostatic potential, HSE06's valence-band top lies 0.29 eV below r²SCAN+rVV10's, and its conduction-band bottom 0.06 eV above r²SCAN+rVV10's, whose gap is 2.40 eV with the supercell's settings. Unless it is said below, a deep level stays put while those edges move, so its depth changes by that edge's shift.", "With r²SCAN+rVV10, VASP also relaxed the states that are stable or nearly so in a larger supercell, of 96 atoms whose images lie 15.8 Å apart, and corrected them likewise. That changed their energies by −0.07 eV at +1, −0.01 eV at 0 and −0.01 eV at −1. The results include those changes, while the structures and the relaxation that follows a capture are the first cell's. Any other charge takes the change of the nearest one that was repeated. Counting from the valence-band top, the first cell alone gave (+1/0) at 0.33 eV; (0/−1) at 1.84 eV.", "At a charge of 0, with two unpaired electrons and 82% of the atoms' spin on one Ni, it has 4 Te at 2.58 to 2.62 Å, where Mg had 4 Te at 2.79 Å. At a charge of −1, with one unpaired electron and 94% of the atoms' spin on one Ni, it has 4 Te at 2.58 Å, where Mg had 4 Te at 2.79 Å. At a charge of +1, with three unpaired electrons and 61% of the atoms' spin on one Ni, it has 4 Te at 2.56 Å, where Mg had 4 Te at 2.79 Å.", "These energies put the crystal 1 meV per atom above its competing phases of other formulas, which is within the functional's error, so it is taken as level with them, which narrows the chemical potentials' range or fixes them.", "At a charge of −1 the defect can capture a hole from the valence-band top, which frees 1.84 eV. The atoms then move, by 2.7 amu^½ Å in mass-weighted distance, and give 0.20 eV to phonons, so the emission peaks at 1.64 eV. Of that relaxation, 0.09 eV is the correction for the cell's size, mostly for the ions' polarisation beyond it. The motion and its forces are only those within the cell. By the forces that set off that motion, the phonons' mean energy is 22 meV, and so the Huang–Rhys factor is 9.1. That makes the band 0.16 eV wide at half its height in the cold, and 0.25 eV at 300 K. The two states' parabolas cross 3.4 eV up, which is the classical barrier to capture without light. Any error in HSE06's gap passes into these energies. Stiff modes rule the phonons' mean energy, so the Huang–Rhys factor is a lower bound. This isn't the light of a transition within Ni's own d or f shells, which wasn't calculated. In our tests of an earlier version of this method in GaN, emission peaks were 0.15 to 0.9 eV too low, or 4 to 26% of its gap.", "Where Ni has a partly filled d or f shell, its levels are less sure, since r²SCAN misplaces such a shell.", "These numbers aren't settled, and are only for information. With the Fermi level at the valence-band top, the formation energy came out at 2.49 eV at a charge of +4.", "With the Fermi level at the valence-band top, the formation energy is 1.78 eV at a charge of +3. By these runs that charge is never stable, and in a larger cell the defect may not keep it.", "HSE06 often makes so wide a gap too narrow, by a few tenths of an eV or, in the widest, by over 2 eV, so levels may lie further from one edge or both than is given, and one just inside the true gap may be missed. The edges' error also passes into the formation energies of charged states, and of those with a shallow or localised carrier.", "The chemical potentials rest on energies at 0 K in r²SCAN+rVV10, by our DFT code, of the elements, the host and any competing phases, each relaxed within its symmetry and searched for lower magnetic states in small cells. Those phases were picked from lists of known and predicted crystals by earlier calculations and learned potentials' estimates, so one may have been missed. Unmeasured cells that seem to be only the host with a little of the guest weren't counted.", "The formation energy depends only on the difference between the two chemical potentials, and other pairs may give the same."], "on HSE06": ["Our DFT code then relaxed the perfect cell and eight of the defect's structures in HSE06, on the same lattice but without dispersion forces. The perfect cell's atoms hardly moved. The valence-band top and the gap of 2.75 eV are HSE06's by our DFT code for the crystal's own cell, whose atoms were relaxed likewise, but on a k-mesh and with its symmetry kept. That hardly changed the gap.", "At each structure's end our DFT code searched for a lower electronic state, with the net spin free. The atoms were held in that search, so it can miss a state that is lower only once they have moved. At a charge of +4 it found a state 0.16 eV lower, with a net moment of 0.0 μB, which isn't counted, since a carrier is in a band or a wide orbital there, which gains too much by exchange with itself in so small a cell.", "With r²SCAN+rVV10, VASP also relaxed the states that are stable or nearly so in a larger supercell, of 96 atoms whose images lie 15.8 Å apart, and corrected them likewise. That changed their energies by −0.07 eV at +1, −0.01 eV at 0 and −0.01 eV at −1. HSE06 wasn't run in that cell, and its energies at those charges are given the same changes. Any other charge takes the change of the nearest one that was repeated.", "As the Fermi level rises through the gap, the defect's charge goes from 0 to −1. (0/−1) lies 1.68 eV above the valence-band top and 1.07 eV below the conduction-band bottom. No positive state was found to be stable in the gap (though the crossing (+1/0) lies only 0.14 eV inside the valence band).", "Counting from the valence-band top, the study from r²SCAN+rVV10's energies, in the same gap, has (+1/0) at 0.39 eV; (0/−1) at 1.84 eV.", "At a charge of 0, with two unpaired electrons and 80% of the atoms' spin on one Ni, it has 4 Te at 2.63 to 2.65 Å, where Mg had 4 Te at 2.79 Å. At a charge of −1, with one unpaired electron and 94% of the atoms' spin on one Ni, it has 4 Te at 2.63 Å, where Mg had 4 Te at 2.79 Å.", "In HSE06 some of the charge is in a band at a charge of +3, so that state is left out.", "The defect's own relaxation in HSE06 gained 0.06 eV at +4, 0.10 eV at +2, 0.03 eV at +1, 0.03 eV at 0, 0.03 eV at −1 and 0.00 eV at −2.", "At a charge of −1 the defect can capture a hole from the valence-band top, which frees 1.68 eV. The atoms then move, by 2.7 amu^½ Å in mass-weighted distance, and give 0.20 eV to phonons, so the emission peaks at 1.48 eV. Of that relaxation, 0.09 eV is the correction for the cell's size, mostly for the ions' polarisation beyond it. The motion and its forces are only those within the cell. By the forces that set off that motion, the phonons' mean energy is 24 meV, and so the Huang–Rhys factor is 8.6. That makes the band 0.16 eV wide at half its height in the cold, and 0.25 eV at 300 K. The two states' parabolas cross 2.7 eV up, which is the classical barrier to capture without light. Any error in HSE06's gap passes into these energies. Stiff modes rule the phonons' mean energy, so the Huang–Rhys factor is a lower bound. This isn't the light of a transition within Ni's own d or f shells, which wasn't calculated. This hybrid's light, as it's calculated here, wasn't checked against measurement.", "Where Ni has a partly filled d or f shell, its levels are less sure, since its starting structures and spins come from semilocal functionals, and a hybrid too can misplace such a shell.", "HSE06 often makes so wide a gap too narrow, by a few tenths of an eV or, in the widest, by over 2 eV, so levels may lie further from one edge or both than is given, and one just inside the true gap may be missed."], "on DD-RSH-CAM": ["Our DFT code then relaxed the perfect cell and nine of the defect's structures in DD-RSH-CAM, on the same lattice but without dispersion forces. The perfect cell's atoms moved by up to 0.01 Å, which gained 0.00 eV, and the defect's structures were given the same moves beforehand. The valence-band top and the gap of 3.36 eV are DD-RSH-CAM's by our DFT code for the crystal's own cell, whose atoms were relaxed likewise, but on a k-mesh and with its symmetry kept. That narrowed the gap by 0.01 eV. DD-RSH-CAM's share of exact exchange falls from 100% at short range to 18% at long range, which is the inverse of the crystal's electronic permittivity, and is half way between at 0.4 Å.", "At each structure's end our DFT code searched for a lower electronic state, with the net spin free. The atoms were held in that search, so it can miss a state that is lower only once they have moved. At a charge of +4 the state that counts is that search's, with opposed moments and no net spin, and lies 2.53 eV below the state with no net spin from which the search began, which is part of its gain on relaxing. At a charge of −2 that search didn't finish.", "At a charge of +1 the defect was also relaxed from the structure and spin that it has in HSE06, which gave the state that counts, whose gain on relaxing is from there.", "With r²SCAN+rVV10, VASP also relaxed the states that are stable or nearly so in a larger supercell, of 96 atoms whose images lie 15.8 Å apart, and corrected them likewise. That changed their energies by −0.07 eV at +1, −0.01 eV at 0 and −0.01 eV at −1. DD-RSH-CAM wasn't run in that cell, and its energies at those charges are given the same changes. Any other charge takes the change of the nearest one that was repeated.", "As the Fermi level rises through the gap, the defect's charge goes from 0 to −1. (0/−1) lies 3.19 eV above the valence-band top and 0.17 eV below the conduction-band bottom. No positive state was found to be stable in the gap (though the crossing (+1/0) lies only 0.09 eV inside the valence band).", "Counting from the valence-band top, the study from r²SCAN+rVV10's energies, in HSE06's gap of 2.8 eV, has (+1/0) at 0.39 eV; (0/−1) at 1.84 eV. That puts (+1/0) 2.36 eV and (0/−1) 0.91 eV below HSE06's conduction-band bottom.", "At a charge of 0, with two unpaired electrons and 95% of the atoms' spin on one Ni, it has 4 Te at 2.71 Å, where Mg had 4 Te at 2.78 Å. At a charge of −1, with one unpaired electron and 99% of the atoms' spin on one Ni, it has 4 Te at 2.67 Å, where Mg had 4 Te at 2.78 Å.", "In DD-RSH-CAM some of the charge is in a band at a charge of +3, so that state is left out.", "The defect's own relaxation in DD-RSH-CAM gained 3.06 eV at +4, 0.51 eV at +2, 0.24 eV at +1, 0.18 eV at 0, 0.13 eV at −1 and 0.01 eV at −2.", "At a charge of −1 the defect can capture a hole from the valence-band top, which frees 3.19 eV. The atoms then move, by 2.6 amu^½ Å in mass-weighted distance, and give 0.21 eV to phonons, so the emission peaks at 2.98 eV. Of that relaxation, 0.10 eV is the correction for the cell's size, mostly for the ions' polarisation beyond it. The motion and its forces are only those within the cell. By the forces that set off that motion, the phonons' mean energy is 24 meV, and so the Huang–Rhys factor is 8.6. That makes the band 0.17 eV wide at half its height in the cold, and 0.25 eV at 300 K. The two states' parabolas cross 10.7 eV up, which is the classical barrier to capture without light. Any error in DD-RSH-CAM's gap passes into these energies. Stiff modes rule the phonons' mean energy, so the Huang–Rhys factor is a lower bound. This isn't the light of a transition within Ni's own d or f shells, which wasn't calculated. This hybrid's light, as it's calculated here, wasn't checked against measurement.", "Where Ni has a partly filled d or f shell, its levels are less sure, since its starting structures and spins come from semilocal functionals, and a hybrid too can misplace such a shell.", "These further numbers aren't settled. Another state at a charge of +4 isn't counted, since a carrier is held only weakly or loosely, and a distortion that wasn't calculated might trap it. If it is counted, then by DD-RSH-CAM's own states, at +4, +3, +2, +1, 0, −1 and −2, the uncounted state at a charge of +4 misses being stable by 1.81 eV. The energy of so spread a hole depends on the cell. At its one k-point, the perfect crystal's highest filled level lies 0.29 eV below the valence-band top, and the hole gains up to 0.28 eV by exchange with itself."]}, "run_times": ["HSE06 single point, with a search for lower states, in our DFT code (48 atoms): 19 s on one H200.", "HSE06 relaxation, with a search for lower states, in our DFT code (48 atoms): 11 s on one H200.", "HSE06 band edges of the host in our DFT code, 2 runs (8 atoms): 7 to 15 s each on 16 vCPUs (AMD EPYC).", "HSE06 relaxation of the host's own cell in our DFT code (8 atoms): 12 s on 8 vCPUs (Intel Xeon).", "HSE06 relaxation, with a search for lower states, in our DFT code, 8 runs (48 atoms): 563 to 4,574 s each on 8 vCPUs (AMD EPYC, Intel Xeon).", "DD-RSH-CAM single point, with a search for lower states, in our DFT code (48 atoms): 22 s on one H200.", "DD-RSH-CAM relaxation, with a search for lower states, in our DFT code (48 atoms): 21 s on one H200.", "DD-RSH-CAM band edges of the host in our DFT code, 2 runs (8 atoms): 10 to 39 s each on 16 vCPUs (AMD EPYC, Intel Xeon).", "DD-RSH-CAM relaxation of the host's own cell in our DFT code (8 atoms): 51 s on 8 vCPUs (Intel Xeon).", "DD-RSH-CAM relaxation, with a search for lower states, in our DFT code, 10 runs (48 atoms): 378 to 21,333 s each on 8 vCPUs (AMD EPYC, Intel Xeon).", "HSE06 single point, with a search for lower states, in our DFT code (48 atoms): 1,439 s on 8 vCPUs (Intel Xeon).", "DD-RSH-CAM single point, with a search for lower states, in our DFT code (48 atoms): 4,927 s on 8 vCPUs (Intel Xeon).", "HSE06 single point of a reference in our DFT code, 2 runs (1 to 2 atoms): 19 to 94 s each on 8 vCPUs (AMD EPYC).", "r²SCAN+rVV10 single point, with a search for lower states, in our DFT code, 4 runs (48 atoms): 52 to 592 s each on 8 vCPUs (AMD EPYC, Intel Xeon).", "r²SCAN+rVV10 single point of a reference in our DFT code, 2 runs (1 to 2 atoms): 5 to 14 s each on 8 vCPUs (AMD EPYC, Intel Xeon)."]}